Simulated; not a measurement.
{"formula": "AgSO4", "space_group": "P-1", "property": "refractive index and optical absorption", "method": {"name": "r²SCAN by independent particles, moved to HSE06's gap, without excitons, local fields, phonons or spin–orbit coupling", "program": "dft", "known_error": "We have no test on magnets, and in our tests on 54 other crystals with direct gaps over 1.2 eV, it missed the refractive index measured below the gap by 3% on average."}, "notes": ["The onsets share the error of HSE06's gap. We have no test on such magnets, and in our tests on 44 magnetic insulators of 3d metals HSE06 missed the measured gap by 0.7 eV on average.", "The remaining notes are on the crystal's structure and ground state.", "r²SCAN can choose the wrong magnetic order, or give one to a crystal that really has none."], "caution": "Some of these results are doubtful; see the notes after them.", "values": {"refractive_index_at_long_wavelengths": 2.3, "electronic_permittivity": 5.5, "refractive_index_at_589_nm": 4.2, "refractive_index_at_589_nm_by_polarisation": {"at 55° from b": 2.18, "at 27° from c": 3.25, "at 43° from b": 7.05}, "birefringence_at_long_wavelengths": 1.087, "birefringence_at_589_nm": 4.872, "abbe_number": null, "onset_of_direct_absorption_at_1_per_μm_eV": 2.02, "onset_above_band_gap_eV": 0.02, "onset_of_direct_absorption_at_10_per_μm_eV": 2.07, "direct_absorption_at_589_nm_per_μm": 16, "efficiency_of_an_ideal_solar_cell_0.5_μm_thick_by_direct_absorption_percent": 22.1}, "structure": {"cell": {"a": 4.683, "b": 4.774, "c": 8.202, "alpha": 74.15, "beta": 84.31, "gamma": 68.44}, "sites": [["Ag", "1a", 0, 0, 0], ["Ag", "1f", 0.5, 0, 0.5], ["S", "2i", 0.0832, 0.6058, 0.7408], ["O", "2i", 0.0935, 0.2827, 0.7611], ["O", "2i", 0.2262, 0.6156, 0.8916], ["O", "2i", 0.2376, 0.1692, 0.2704], ["O", "2i", 0.2556, 0.6756, 0.5839]], "relaxed_in": "r²SCAN", "starting_structure": "a calculated one from the Materials Project"}, "ground_state": {"method": "r²SCAN", "program": "dft", "energy_above_hull_meV_per_atom": 0, "magnetic_order": "antiferromagnetic"}, "notes_on_the_results": {"notes": ["Every transition is moved up by 1.37 eV, which makes the least direct gap 2.02 eV, as in HSE06. The band gap in HSE06 is 2.00 eV, and without phonons nothing is absorbed between the two.", "The transition across r²SCAN's least direct gap is weak: its Kane energy 2|p|²/m is 0.27 eV, as a mean over polarisations. No transition at that point up to 3.0 eV higher has a mean Kane energy of 1 eV. But absorption is strong just above that gap, so the transition across the least direct gap doesn't describe the edge.", "Some polarisation reaches 1 per μm at 2.02 eV, and at 2.13 eV all of them do, a spread of 0.11 eV. The first polarisation lies at 51° from b and the last at 50° from b, 87° apart.", "Up to 9 eV, the mean ε₂, smoothed, has peaks of 19 at 2.2 eV, 4.8 at 3.3 eV and 1.1 at 4.4 eV.", "Light of 589 nm lies above the direct gap, so the index there is the real part of a complex one, which we haven't tested and which can change fast with the wavelength. The mean index doesn't rise from 656 nm to 486, where it is 3.12 and 1.34, so it has no Abbe number.", "The mean indices, the absorption, its onsets and the efficiency are from n and k averaged over the three principal polarisations, whose permittivities are the eigenvalues of the complex tensor. The electronic permittivity is the mean of those eigenvalues in the static limit, and so needn't be the mean index squared. At 589 nm the three polarisations have indices of 2.24, 3.39 and 6.98, and coefficients 4πk/λ of 2.1, 10 and 36 per μm. The principal polarisations aren't all linear here, so their indices differ from those of linear ones, which give the birefringence. The onsets that are given for single polarisations are for linear ones, which needn't be these. Where the polarisations differ much, a real film or powder can be far from their mean, depending on its grains' size and orientation.", "Sunlight (AM1.5G) offers 14.7 mA/cm² above the band gap of 2.00 eV, of which a film 500 nm thick on a mirror, with no reflection at its front, absorbs 14.1. With only the radiative loss of a perfect absorber with that gap, a film's efficiency would be 22.1%. That is as uncertain as the absorption near the edge.", "The shift exceeds the gap that it corrects, so the strength of the absorption near the edge is uncertain. Where that absorption is strong, the index is uncertain too, even at long wavelengths. In a magnet one shift for all transitions is crude, and those within an ion's own shell, which colour many such crystals, are missing. Local fields, which are strong in a molecule or a molecular ion, would lower the index most along its bonds, and can halve the birefringence.", "The remaining notes are on the crystal's structure and ground state.", "Without a U, the gap in r²SCAN of a compound with moments on an open d shell can be several times too narrow."]}, "run_times": {"this_property": ["HSE06 single point with band energies (24 atoms, 24 k-points, bands at 7 k-points, spin-polarised): 61 s on 16 vCPUs (AMD EPYC).", "r²SCAN single point with independent-particle optics, 2 runs (24 atoms, 128 k-points, spin-polarised): 44 s (1 k-point for the optics, 31 empty bands) and 19 min (71 empty bands) on 16 vCPUs (AMD EPYC).", "Together these used 5.4 vCPU-hours."]}}